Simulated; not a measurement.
{"material": "A free film of monoclinic (P2₁/c) ZrO2 with (100) faces, 6 layers of cations thick, at its crystal's own lattice, with 1 × (O replaced by NH) on each face of the cell", "series": ["A free film of monoclinic (P2₁/c) ZrO2 with (100) faces, 6 layers of cations thick, at its crystal's own lattice, with both faces ended alike. What changes is the ending.", "A free film of ZrO2 with faces that come from the fluorite cube's {100}, 6 layers of cations thick, at its crystal's own lattice, with 1 × (O replaced by NH) on each face of the cell. What changes is the phase and its face.", "A free film of a compound in the phase monoclinic (P2₁/c) with (100) faces, 6 layers of cations thick, at its crystal's own lattice, with 1 × (O replaced by NH) on each face of the cell. What changes is the compound.", "A free film of monoclinic (P2₁/c) ZrO2 with (100) faces, 6 layers of cations thick, at its crystal's own lattice, with n × (O replaced by NH) on each face of the cell. What changes is the number n."], "method": "Plane-wave PAW DFT in VASP 6.6.1, with static nuclei and a 600 eV cutoff, on a neutral periodic film of Zr12O22N2H2 with 14 Å of vacuum and a dipole correction. It was cut from the crystal's r²SCAN+rVV10 structure (indexed on a cell of 5.130, 5.234 and 5.291 Å at 90.0°, 99.1° and 90.0°), with a face of 5.234 × 5.291 Å at 90.0°. Energies are on a 2×2 k-mesh that is shifted off Γ. Levels are on a 2×2 one with Γ, which can miss a band's edge, and so are HSE06's energies, as differences from r²SCAN+rVV10's. One-shot HSE06 is HSE06's energy and levels on r²SCAN+rVV10's orbitals, without self-consistency. There is no vibrational energy, substrate or electrode. The learned potential PET-MAD, with an electrostatic term of ours, relaxed 554 arrangements of a face on 1 cut of the crystal, with the inside held, and then 48 whole films. It also relaxed 1 start made from the forms that like films take at another thickness or strain, in a smaller cell or in a like compound. With steps from PET-MAD, r²SCAN+rVV10 relaxed 3 structures, and this is the lowest that keeps the phase. The others ended +0.09 and +0.15 eV from it. No larger cell was searched, and no other phase unless this film or a like one fell into it. Every atom was free, with no symmetry. The other functionals' values are single points on that structure and on its crystal's. By our own marks, a film keeps its phase if at most a twentieth of its middle layers' bonds break, as few are new, and as vectors they lie within 0.42 Å of the crystal's on average. A bond that moves by over 1.2 Å counts as broken.", "known_errors": ["We have no measured energy for this sort of ending.", "The crystals' ionisation energies in HSE06, one-shot or self-consistent, against 9 from photoemission on oxides and GaN: 7% off on average (our mark is 10%), and 3 are too large in size; the changes between them are 71% off (mark 50%), and 24 of 27 go the right way. This missed our marks.", "A search with twice the effort, from another seed, found a lower form, by over 0.02 J/m², in 3 of 34 films with an ending or moved ions that keep their phase. The largest gain was 0.09 J/m², or 8% of their mean surface energy.", "The records give the forms so found, but a film with no such start may have missed as much.", "With hydrogen on the faces, the levels depend on which of several nearly tied arrangements is lowest. In 33 of our first 94 watered films with several forms, those within 0.1 eV of each other differed by over 0.5 eV in the vacuum's step, and by up to 1.9 eV, or 30% of an ionisation energy.", "In PBEsol, Quantum ESPRESSO's energies for each area differ from VASP's by 1.1% on average, in 82 of our bare films.", "On average over the 319 of our bare ZrO2 films that had both, one-shot HSE06 differs from self-consistent HSE06 by 0.2% in the energy for each area, +0.05 eV (+0.6%) in the ionisation energy and +0.12 eV (+2.4%) in the gap."], "thickness_at_the_crystal's_density_nm": 1.52, "r²SCAN+rVV10_phase": "Of the 40 bonds that its middle has as cut, it has broken 0, and it has made 0 new. As vectors they lie 0.04 Å from the crystal's. The coordination there is 6.7. So it keeps its phase.", "energies": {"about": "The film's energy over that of its crystal and the gases, for the area of its two faces, so it's their mean. The cell takes up 2 NH3 and gives off 2 H2O, as free molecules at 0 K.", "surface_energy_J_per_m2": {"r²SCAN+rVV10": 2.636, "r²SCAN": 2.438, "PBEsol": 2.189, "LDA": 2.392, "one-shot HSE06": 2.243, "HSE06": 2.243, "spread_as_percent_of_the_main_value": 17}, "the_compound's_usual_phase": "monoclinic (P2₁/c)", "the_film's_energy_over_that_phase's_crystal_and_the_gases_meV_per_cation": {"r²SCAN+rVV10": 759.4, "r²SCAN": 702.3, "PBEsol": 630.5, "LDA": 688.9, "one-shot HSE06": 646.1, "HSE06": 646.0}, "coverage": "3.61 × (O replaced by NH) per nm²", "energy_of_the_change_from_the_bare_film_eV": {"for": "each (O replaced by NH)", "r²SCAN+rVV10": 1.184, "r²SCAN": 1.222, "PBEsol": 1.022, "LDA": 0.991, "one-shot HSE06": 1.066, "HSE06": 1.068, "methods_agree_on_the_sign": "yes"}}, "r²SCAN+rVV10_stress": {"about": "The film's stress beyond its crystal's, as the mean of its two faces. It's positive where a face would shrink, and x is along the cell's first axis.", "surface_stress_N_per_m": {"xx": -0.57, "yy": -2.05, "xy": 0.48}}, "levels_eV": {"the_top's_vacuum_over_the_bottom's": {"r²SCAN+rVV10": 0.0, "r²SCAN": 0.0, "PBEsol": 0.0, "LDA": 0.0, "HSE06": 0.0}, "about_the_edges": "Against the vacuum beside each face. The film's own edges are its last filled and first empty levels, wherever in the film they lie. The crystal's edges are those of the bulk, placed by the mean potential at the middle layers' cations, so they leave out surface states and confinement.", "the_film's_own_edges": {"r²SCAN+rVV10": {"top": {"ionisation_energy": 6.2, "electron_affinity": 2.1}, "bottom": {"ionisation_energy": 6.2, "electron_affinity": 2.1}, "gap": 4.09}, "one-shot HSE06": {"top": {"ionisation_energy": 6.83, "electron_affinity": 1.68}, "bottom": {"ionisation_energy": 6.83, "electron_affinity": 1.67}, "gap": 5.15}, "HSE06": {"top": {"ionisation_energy": 6.8, "electron_affinity": 1.71}, "bottom": {"ionisation_energy": 6.8, "electron_affinity": 1.71}, "gap": 5.09}}, "the_crystal's_edges": {"r²SCAN+rVV10": {"top": {"ionisation_energy": 6.34, "electron_affinity": 2.2}, "bottom": {"ionisation_energy": 6.34, "electron_affinity": 2.19}, "gap": 4.14}, "one-shot HSE06": {"top": {"ionisation_energy": 7.07, "electron_affinity": 1.76}, "bottom": {"ionisation_energy": 7.07, "electron_affinity": 1.75}, "gap": 5.32}, "HSE06": {"top": {"ionisation_energy": 7.02, "electron_affinity": 1.79}, "bottom": {"ionisation_energy": 7.01, "electron_affinity": 1.79}, "gap": 5.22}}, "change_in_the_crystal's_ionisation_energy_from_the_bare_film_as_the_faces'_mean": {"r²SCAN+rVV10": -1.44, "one-shot HSE06": -1.44, "HSE06": -1.5, "methods_agree_on_the_sign": "yes"}}, "r²SCAN+rVV10_structure": {"about": "Coordinations are Hoppe's effective ones, with their weighted bond lengths. An anion's charge is Bader's, with its hydrogens'. A face's anions are those down to 1.2 Å under its outer layer of cations.", "space_group_within_0.05_A": "P-1", "its_cut_leaves_two_like_faces": true, "the_crystal": {"coordination": 6.7, "bond_A": 2.143, "bader_charge_e": 2.67, "anions": ["4 O on 3 cations at 2.10 Å, -1.31 e", "4 O on 4 cations at 2.21 Å, -1.36 e"]}, "layers_of_cations_from_the_top": {"coordination": [5.6, 6.6, 6.7, 6.7, 6.6, 5.6], "bond_A": [2.105, 2.15, 2.144, 2.144, 2.15, 2.105], "bader_charge_e": [2.53, 2.62, 2.67, 2.67, 2.62, 2.53]}, "spacings_between_them_A": [2.143, 2.793, 2.256, 2.794, 2.144], "their_changes_from_the_crystal's_percent": [-5.3, -0.3, -0.3, -0.3, -5.3], "each_face's_anions_and_any_foreign_ones_inside": {"top": ["1 O on 2 cations at 2.00 Å, -1.24 e", "2 O on 4 cations at 2.24 Å, -1.39 e", "1 OH on 2 cations at 2.17 Å, -0.70 e"], "bottom": ["1 O on 2 cations at 2.00 Å, -1.24 e", "2 O on 4 cations at 2.24 Å, -1.39 e", "1 OH on 2 cations at 2.17 Å, -0.70 e"], "inside": ["2 N on 4 cations at 2.12 Å, -1.63 e"]}, "cell_A": [[5.234, 0.0, 0.0], [0.0, 5.291, 0.0], [0.0, 0.0, 30.2]], "fractional_positions": {"H": "0.8450 0.1198 0.7683; 0.1565 0.1889 0.2317", "O": "0.7833 0.0261 0.7433; 0.7458 0.5156 0.7419; 0.2562 0.5119 0.6812; 0.2583 0.0118 0.6786; 0.7451 0.9941 0.6592; 0.3455 0.4037 0.5971; 0.1489 0.8965 0.5968; 0.8464 0.2543 0.5706; 0.6485 0.7610 0.5704; 0.2601 0.1641 0.5094; 0.2415 0.6647 0.5086; 0.7596 0.6411 0.4914; 0.7415 0.1417 0.4907; 0.3524 0.5461 0.4296; 0.1552 0.0525 0.4294; 0.8520 0.4106 0.4033; 0.6562 0.9036 0.4030; 0.2561 0.3143 0.3408; 0.7429 0.2972 0.3214; 0.7455 0.7972 0.3188; 0.2555 0.7935 0.2581; 0.2181 0.2828 0.2567", "Zr": "0.9455 0.7345 0.7013; 0.5684 0.2756 0.7004; 0.4620 0.7490 0.6300; 0.0464 0.2439 0.6297; 0.5425 0.4097 0.5375; 0.9584 0.9094 0.5373; 0.0430 0.3965 0.4628; 0.4588 0.8961 0.4626; 0.9548 0.0643 0.3703; 0.5396 0.5595 0.3700; 0.4330 0.0333 0.2997; 0.0561 0.5744 0.2987", "N": "0.7639 0.4970 0.6560; 0.2377 0.8115 0.3440"}}, "run_times": ["a crystal's r²SCAN+rVV10 relaxation in VASP, with steps from PET-MAD (12 atoms): 274 s on 16 vCPUs (AMD EPYC).", "a search of the faces with the learned potential PET-MAD, 5 runs (36 to 38 atoms): 123 to 289 s each on 16 vCPUs (AMD EPYC, Intel Xeon).", "a film's r²SCAN+rVV10 relaxation in VASP, with steps from PET-MAD, 5 runs (36 to 38 atoms): 450 to 1,826 s each on 16 vCPUs (AMD EPYC, Intel Xeon).", "relaxations with the learned potential PET-MAD, 3 runs (36 to 38 atoms): 18 to 49 s each on 8 vCPUs (AMD EPYC).", "a film's single points in VASP, in r²SCAN+rVV10, r²SCAN, PBEsol and the LDA, with Bader's charges by critic2, 2 runs (36 to 38 atoms): 609 to 696 s each on 16 vCPUs (AMD EPYC, Intel Xeon).", "a film's one-shot HSE06 single point in VASP, after one in r²SCAN+rVV10, 2 runs (36 to 38 atoms): 437 to 485 s each on 16 vCPUs (AMD EPYC, Intel Xeon).", "a film's HSE06 single point in VASP, after one in r²SCAN+rVV10, 2 runs (36 to 38 atoms): 2,429 to 2,737 s each on 32 vCPUs (AMD EPYC, Intel Xeon).", "a crystal's single points in VASP, in r²SCAN+rVV10, r²SCAN, PBEsol and the LDA, with Bader's charges by critic2 (12 atoms): 187 s on 8 vCPUs (AMD EPYC).", "a crystal's one-shot HSE06 single point in VASP, after one in r²SCAN+rVV10, 2 runs (12 atoms): 177 to 197 s each on 8 vCPUs (AMD EPYC).", "a crystal's HSE06 single point in VASP, after one in r²SCAN+rVV10 (12 atoms): 854 s on 16 vCPUs (AMD EPYC).", "a crystal's single points in VASP, in r²SCAN+rVV10, r²SCAN, PBEsol and the LDA, with Bader's charges by critic2 (12 atoms): 179 s on 16 vCPUs (AMD EPYC).", "a crystal's HSE06 single point in VASP, after one in r²SCAN+rVV10 (12 atoms): 1,148 s on 32 vCPUs (AMD EPYC).", "a molecule's r²SCAN+rVV10 relaxation in VASP, and its single points in the other functionals, 2 runs (3 to 4 atoms): 344 to 457 s each on 16 vCPUs (AMD EPYC, Intel Xeon)."]}